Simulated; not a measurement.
{"formula": "AgCd2GaSe4", "space_group": "Pmn2_1", "property": "surface energy and band edges", "of": {"face": "(0 1 0)", "termination": "Se, with Ag at 0.15 Å beneath it as cut"}, "method": {"name": "r²SCAN+rVV10 on a slab, with HSE06 for the band edges that are marked so", "program": "dft", "known_error": "In our tests on ten faces, ionisation energies were on average 0.4 eV off in HSE06 and 0.8 in r²SCAN, and up to 1.1 and 1.7 too low (MgO), and seven faces' affinities 0.3 and 0.4 eV off on average, and up to 0.9 and 1.2; the surface energy is untested."}, "notes": ["The cut breaks 3.4 Ag–Se (2.64 Å) and 3.4 Ga–Se (2.41 Å) bonds per nm², for the two new faces together.", "The slab is bare and stoichiometric. A learned potential (PET-OMat) chose its cut and starting positions, from which r²SCAN+rVV10 relaxed it, with its middle held. A reconstruction may have been missed.", "The remaining notes are on the crystal's structure and ground state.", "r²SCAN+rVV10 puts Cu's and Ag's filled d levels too high, so such a compound's gap is typically 0.6 to 1.1 eV too narrow, and can close."], "values": {"surface_energy_J_per_m2": 0.47, "ionisation_energy_eV": 6.03, "electron_affinity_eV": 5.05, "ionisation_energy_hse06_eV": 6.36, "electron_affinity_hse06_eV": 4.83, "gap_at_face_eV": 0.98, "tensile_surface_stress_averaged_over_directions_N_per_m": 0.4, "outer_atoms_move_out_from_slab_middle_A": {"Se": 0.3}}, "structure": {"cell": {"a": 8.481, "b": 7.217, "c": 6.912}, "sites": [["Ag", "2a", 0, 0.1579, 0], ["Cd", "4b", 0.2466, 0.3252, 0.495], ["Ga", "2a", 0, 0.8228, 0.4997], ["Se", "2a", 0, 0.1367, 0.6183], ["Se", "2a", 0, 0.822, 0.1513], ["Se", "4b", 0.2369, 0.6744, 0.6128]], "relaxed_in": "r²SCAN+rVV10", "starting_structure": "a calculated one from the Open Quantum Materials Database", "slab": {"atoms": 48, "thickness_A": 21.7, "surface_cell": {"a": 6.91, "b": 8.48, "gamma": 90.0}}}, "ground_state": {"method": "r²SCAN+rVV10", "program": "dft", "energy_above_hull_meV_per_atom": 2, "magnetic_order": "none"}, "notes_on_the_results": {"notes": ["Another cut of this face gives 0.41 J/m²."]}, "run_times": {"this_property": ["The learned potential PET-OMat, first guess at the structure, which DFT may not use (16 atoms): 11 s on 4 vCPUs (AMD EPYC).", "The learned potential PET-OMat, screening and relaxations of candidate slabs, 3 runs (at most 128 atoms): from 44 s (1 face) to 7.8 min (14 faces) on 16 vCPUs (AMD EPYC), summing to 9.4 min.", "r²SCAN+rVV10 relaxation in a fixed cell, 8 runs (cell with vacuum): from 39 s (32 atoms, 12 k-points, 6 steps) to 2.1 min (48 atoms, 16 k-points, 5 steps) on 16 vCPUs (AMD EPYC), summing to 8.9 min.", "r²SCAN+rVV10 single point, 13 runs: from 13 s (32 atoms, 6 k-points, cell with vacuum) to 83 s (48 atoms, 20 k-points, cell with vacuum) on 16 vCPUs (AMD EPYC), summing to 9.8 min.", "r²SCAN+rVV10 single point, 3 runs: from 44 s (16 atoms, 80 k-points) to 50 s (32 atoms, 6 k-points, cell with vacuum) on 4 vCPUs (AMD EPYC), summing to 2.4 min.", "r²SCAN+rVV10 single point with band energies, 4 runs (48 atoms, cell with vacuum): from 99 s (15 k-points, bands at 14 k-points) to 2.6 min (20 k-points, bands at 20 k-points) on 16 vCPUs (AMD EPYC), summing to 8.5 min.", "r²SCAN+rVV10 single point with band energies, 2 runs (16 atoms, bands at 1 k-point): 26 s (32 k-points) and 33 s (54 k-points) on 4 vCPUs (AMD EPYC).", "HSE06 single point (16 atoms, 32 k-points): 36 s on 32 vCPUs (AMD EPYC).", "HSE06 single point, 4 runs (32 atoms, cell with vacuum): from 2.0 min to 3.0 min (both of those: 6 k-points) on 16 vCPUs (AMD EPYC), summing to 9.8 min.", "Together these used 13 vCPU-hours.", "These runs were for 4 cuts of its faces together."]}}